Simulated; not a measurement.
{"formula": "Ba2CoReO6", "space_group": "Fm-3m", "property": "refractive index and optical absorption", "method": {"name": "r²SCAN+U by independent particles, moved to HSE06's gap, without excitons, local fields, phonons or spin–orbit coupling", "program": "dft"}, "notes": ["The remaining notes are on the crystal's structure and ground state.", "The magnetic orders were compared without spin–orbit coupling, which is strong on Re, and can change which is lowest.", "r²SCAN+U can choose the wrong magnetic order, or give one to a crystal that really has none."], "caution": "Some of these results are doubtful; see the notes after them.", "values": {"refractive_index_at_589_nm": null, "onset_of_direct_absorption_at_1_per_μm_eV": null}, "structure": {"cell": {"a": 8.095}, "sites": [["Ba", "8c", 0.25, 0.25, 0.25], ["Co", "4a", 0, 0, 0], ["Re", "4b", 0.5, 0.5, 0.5], ["O", "24e", 0.2625, 0, 0]], "relaxed_in": "r²SCAN+U (U = 2.3 eV on Co)", "starting_structure": "a calculated one from the Materials Project"}, "ground_state": {"method": "r²SCAN+U", "program": "dft", "energy_above_hull_meV_per_atom": 12, "magnetic_order": "ferrimagnetic"}, "notes_on_the_results": {"notes": ["The unshifted direct gap is under 0.15 eV. The dipoles grow as one over that gap, and a shift doesn't shrink them, so the absorption near the edge can be far too high. So none of the figures in these notes is given as a value.", "Optical spectrum by independent particles, in the DFT code with r²SCAN+U, without excitons, local fields, phonons or spin–orbit coupling. Every transition is moved up by 1.11 eV, which makes the least direct gap 1.25 eV, as in HSE06. That is also its band gap.", "The transition across r²SCAN+U's least direct gap, at W, is weak: its Kane energy 2|p|²/m is 0.29 eV, as a mean over polarisations. No transition at that point up to 3.0 eV higher has a mean Kane energy of 1 eV. But absorption is strong just above that gap, from transitions at other k-points, so this one doesn't describe the edge, which is given no Kane energy.", "Averaged over polarisations, absorption reaches 1 per μm (10⁴ cm⁻¹) at 1.25 eV, which is at the band gap of 1.24 eV, and 10 per μm at 1.25 eV. At 589 nm (2.10 eV) it is 4.7 per μm.", "Up to 8 eV, the mean ε₂ has peaks of 38 at 1.3 eV, 2.4 at 2.6 eV, 3.6 at 3.5 eV and 7.0 at 5.2 eV.", "With the ions held, the mean permittivity is 11.71 in the static limit, for a long-wave index of 3.42 and a birefringence of 0.406. At 589 nm the mean refractive index is 0.51, with a birefringence of 0.767. That photon's energy lies above the direct gap, so the index there is the real part of a complex one, and can change fast with the wavelength. The mean index rises by 1.6733 from 656 to 486 nm, for an Abbe number of -0.3, which doesn't count, since the crystal absorbs at or near those wavelengths.", "Sunlight (AM1.5G) offers 37.9 mA/cm² above the band gap of 1.24 eV, of which a film 500 nm thick on a mirror, with no reflection at its front, absorbs 33.7. With only the radiative loss of a perfect absorber with that gap, the film's efficiency would be 29.3%.", "The shift exceeds the gap that it corrects, so the strength of the absorption near the edge is uncertain. In a magnet one shift for all transitions is crude, and those within an ion's own shell, which colour many such crystals, are missing. Its magnetic order, with its orbitals, has less symmetry than the given structure, and so adds to any difference between polarisations. Domains, or warmth, would average that part out. If p, d or f levels of Re form a band edge, spin–orbit coupling mixes them, which can brighten a weak or forbidden transition, though not one that parity forbids.", "The order of its spins splits polarisations that the given structure makes alike, so the spread of the onsets is unsure, and the birefringence may owe something to that order.", "HSE06 can hold up moments and open a false gap in a compound of a 4d or 5d metal that is really a metal, as many ruthenates and molybdates are.", "The remaining notes are on the crystal's structure and ground state.", "The lowest calculated mixture of competing phases rests on the fitted energy of Co, with which that metal's compounds are usually off by 0.1 eV for each of its atoms, and seldom by over 0.3. Alloys and other metal-rich compounds of Co are left out in r²SCAN+U, and one of them might lower the mixture.", "The crystal has moments on Re, which has no U, and in our tests on such compounds so narrow a gap in r²SCAN+U was typically a seventh of HSE06's."], "on_the_method": {"known_error": "Our tests don't cover a spectrum that fails its checks."}}, "run_times": {"this_property": ["HSE06 single point with band energies (10 atoms, 4×4×4 k-mesh, bands at 3 k-points, spin-polarised): 33 s on 16 vCPUs (AMD EPYC).", "r²SCAN+U single point with independent-particle optics, 2 runs (10 atoms, 8×8×8 k-mesh, spin-polarised): 54 s (1 k-point for the optics, 33 empty bands) and 23 min (50 empty bands) on 4 vCPUs (AMD EPYC).", "Together these used 1.8 vCPU-hours."]}}